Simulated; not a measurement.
{"formula": "La3PN5", "space_group": "I4/mcm", "property": "electric field gradients and quadrupole couplings", "method": {"name": "r²SCAN", "program": "dft", "known_error": "In our tests on 74 crystals, none a known magnet or with a U, 83 quadrupole couplings lay typically 10% from the measured ones, but small ones can be far off, and in four salts with nearly degenerate d orbitals Fe's Mössbauer splittings were mostly 1.6 to 3 times too large."}, "notes": ["The gradients are for atoms at rest. Vzz is the tensor's principal value of largest size. A coupling is the size of eQVzz/h, for the isotope's tabulated quadrupole moment Q (Stone, IAEA, INDC(NDS)-0833, 2021). A site's number counts its element's sites in the structure's order.", "The gradients are those of the magnetic state, whose order, uneven filling of the orbitals or slight distortion can give a site a gradient or an asymmetry that the structure's symmetry forbids. Where it makes a site's atoms differ, the largest is given. An NQR line leaves out the hyperfine field of that order, which would split it.", "The remaining notes are on the crystal's structure and ground state.", "r²SCAN can give a metal moments that are too large, or that the real one lacks, and can choose the wrong order."], "caution": "Some of these results are doubtful; see the notes after them.", "values": {"sites": {"La1": {"Vzz_1e21_V_per_m2": -6.05, "asymmetry": 0.0, "isotope": "139La", "quadrupole_coupling_size_MHz": 30.1, "highest_NQR_line_MHz": 6.45}, "La2": {"Vzz_1e21_V_per_m2": -5.97, "asymmetry": 0.96, "isotope": "139La", "quadrupole_coupling_size_MHz": 29.7, "highest_NQR_line_MHz": 5.74}, "P": {"Vzz_1e21_V_per_m2": -1.23, "asymmetry": 0.0}, "N1": {"Vzz_1e21_V_per_m2": -0.92, "asymmetry": 0.0, "Vzz_axis": "along c (towards a neighbouring La)", "isotope": "14N", "quadrupole_coupling_size_MHz": 0.454, "highest_NQR_line_MHz": 0.341}, "N2": {"Vzz_1e21_V_per_m2": -0.74, "asymmetry": 0.42, "Vzz_axis": "at right angles to c", "isotope": "14N", "quadrupole_coupling_size_MHz": 0.367, "highest_NQR_line_MHz": 0.314}}}, "structure": {"cell": {"a": 6.878, "c": 10.992}, "sites": [["La", "4a", 0, 0, 0.25], ["La", "8h", 0.1819, 0.6819, 0], ["P", "4b", 0, 0.5, 0.25], ["N", "4c", 0, 0, 0], ["N", "16l", 0.1324, 0.6324, 0.3434]], "relaxed_in": "r²SCAN", "starting_structure": "a calculated one from the Open Quantum Materials Database"}, "ground_state": {"method": "r²SCAN", "program": "dft", "energy_above_hull_meV_per_atom": 0, "magnetic_order": "ferromagnetic"}, "notes_on_the_results": {"notes": ["By Löwdin's projections, N1's p orbital along the axis of Vzz holds 1.42 electrons, and the two across it 1.31 each on average; N2's p orbital along the axis of Vzz holds 1.47 electrons, and the two across it 1.40 each on average. These counts move charge from anions to cations, so they compare only between sites with like neighbours, and to about 0.03 electron. In our tests an imbalance of under 0.2 electron followed the gradient poorly.", "At La1, La2 and P, a coarser mesh of k-points may change the gradient by up to a quarter, or by 0.04 × 10²¹ V/m² where it is small.", "Where the asymmetry is near 1, Vzz's sign and axis say little."]}, "run_times": {"this_property": ["r²SCAN single point with electric field gradients, 2 runs (18 atoms, spin-polarised): 25 s (7×7×7 k-mesh) and 39 s (800 k-points) on 16 vCPUs (AMD EPYC).", "r²SCAN single point (18 atoms, 400 k-points, spin-polarised): 30 s on 16 vCPUs (AMD EPYC).", "Together these used 25 vCPU-minutes."]}}